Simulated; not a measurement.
{"formula": "RbPuSbO6", "space_group": "Imma", "property": "refractive index and optical absorption", "method": {"name": "r²SCAN by independent particles, moved to HSE06's gap, without excitons, local fields, phonons or spin–orbit coupling", "program": "dft", "known_error": "We have no test on magnets, and in our tests on 54 other crystals with direct gaps over 1.2 eV, it missed the refractive index measured below the gap by 3% on average."}, "notes": ["Spin–orbit coupling, which is left out, splits a partly filled f shell, and may change the gap and this spectrum markedly.", "The onsets share the error of HSE06's gap. We have no test on such magnets, and in our tests on four magnetic dioxides of actinides HSE06 missed the measured gap by 0.3 eV on average.", "Coordinates of k are in the reciprocal axes of the conventional cell.", "The remaining notes are on the crystal's structure and ground state.", "A partly filled 5f shell has several states in r²SCAN, and a calculation can end in one that is up to 0.1 eV per atom above the lowest, with another gap and another ranking of the magnetic orders.", "r²SCAN puts the filled 5f levels of plutonium too high and the empty ones too low, so the real gap may be much wider than r²SCAN's, as it was by 1.5 to 2 eV in our tests of three dioxides.", "The ground state's two gaps alone don't show whether spin–orbit coupling has inverted the bands.", "With spin–orbit coupling a gap in r²SCAN is usually too narrow, unless the bands are inverted, so it needn't be nearer the real one than the gap without.", "r²SCAN can choose the wrong magnetic order, or give one to a crystal that really has none."], "caution": "Some of these results are doubtful; see the notes after them.", "structure": {"cell": {"a": 7.26, "b": 7.761, "c": 10.686}, "sites": [["Rb", "4e", 0, 0.25, 0.6069], ["Pu", "4a", 0, 0, 0], ["Sb", "4c", 0.25, 0.25, 0.25], ["O", "4e", 0, 0.25, 0.318], ["O", "4e", 0, 0.25, 0.9287], ["O", "16j", 0.1984, 0.0651, 0.1259]], "relaxed_in": "r²SCAN", "starting_structure": "a calculated one from the Alexandria database"}, "values": {"refractive_index_at_long_wavelengths": 2.02, "electronic_permittivity": 4.09, "refractive_index_at_589_nm": 2.12, "refractive_index_at_589_nm_by_polarisation": {"along a": 2.11, "along b": 2.16, "along c": 2.08}, "birefringence_at_long_wavelengths": 0.046, "birefringence_at_589_nm": 0.077, "abbe_number": null, "onset_of_direct_absorption_at_1_per_μm_eV": 2.72, "onset_above_band_gap_eV": 0.36, "onset_of_direct_absorption_at_10_per_μm_eV": 3.32, "direct_absorption_at_589_nm_per_μm": 0, "efficiency_of_an_ideal_solar_cell_0.5_μm_thick_by_direct_absorption_percent": 4.9}, "ground_state": {"method": "r²SCAN", "program": "dft", "energy_above_hull_meV_per_atom": 64, "magnetic_order": "antiferromagnetic"}, "notes_on_the_results": {"notes": ["Every transition is moved up by 1.67 eV, which makes the least direct gap 2.48 eV, as in HSE06. The band gap in HSE06 is 2.37 eV, and without phonons nothing is absorbed between the two.", "The transition across r²SCAN's least direct gap, at the zone-boundary point k = (0, 0, 1), is forbidden or nearly so: its Kane energy 2|p|²/m is under 0.01 eV. No transition at that point up to 3.0 eV higher has a mean Kane energy of 1 eV.", "Some polarisation reaches 1 per μm at 2.70 eV, but from 2.80 to 3.24 eV none does, and only at 3.39 eV do they all. By axis, it is first reached at 2.70 eV along a, 3.24 eV along b and 2.70 eV along c. In between, the strongest absorption falls back to 0.18 per μm, at 3.17 eV.", "Up to 9 eV, the mean ε₂, smoothed by 0.1 eV, has peaks of 3.3 at 4.6 eV and 3.7 at 6.4 eV.", "The mean index rises by 0.0985 from 656 to 486 nm, for an Abbe number of 11.3, which doesn't count, since the crystal absorbs at or near those wavelengths.", "Sunlight (AM1.5G) offers 7.9 mA/cm² above the band gap of 2.37 eV, of which a film 500 nm thick on a mirror, with no reflection at its front, absorbs 2.6 by direct transitions. With only the radiative loss of a perfect absorber with that gap, a film's efficiency would be 4.9%. That is as uncertain as the absorption near the edge.", "The shift exceeds the gap that it corrects, so the strength of the absorption near the edge is uncertain. Where that absorption is strong, the index is uncertain too, even at long wavelengths. In a magnet one shift for all transitions is crude, and those within an ion's own shell, which colour many such crystals, are missing. With Pu, spin–orbit coupling could lower the edge by anything from almost nothing to about 1.2 eV, and no value from this spectrum is corrected for that. If p, d or f levels of Pu and Sb form a band edge, spin–orbit coupling mixes them, which can brighten a weak or forbidden transition, though not one that parity forbids, and can shrink the spread between polarisations. r²SCAN misplaces the f levels of Pu, so the transitions from or to them are unreliable.", "A weaker band lies below the main absorption, and the onset at 1 per μm may be either's.", "The remaining notes are on the crystal's structure and ground state.", "The ground state's moments on plutonium are the spins alone, without the orbital moments that spin–orbit coupling brings. The real moments on plutonium, and their order, may be quite different, or they may vanish."]}, "run_times": {"this_property": ["HSE06 single point with band energies, 2 runs (18 atoms, 3×3×3 k-mesh, spin-polarised): 6.8 min (bands at 5 k-points) and 21 min (bands at 6 k-points) on 16 vCPUs (Intel Xeon).", "PBEsol+U single point, 2 runs (18 atoms, 2×2×2 k-mesh, spin-polarised): 22 to 24 s each on 4 vCPUs (Intel Xeon).", "PBEsol+U search for the lowest filling of the orbitals (18 atoms, 2×2×2 k-mesh, spin-polarised, light settings): 2.5 min on 4 vCPUs (Intel Xeon).", "r²SCAN single point with independent-particle optics, 2 runs (18 atoms, 5×5×5 k-mesh, spin-polarised): 78 s (1 k-point for the optics, 49 empty bands) and 11 min (86 empty bands, k·p interpolation between the k-points) on 16 vCPUs (Intel Xeon).", "Together these used 11 vCPU-hours."]}}